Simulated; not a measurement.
{"formula": "Rh4InBi12", "space_group": "Im-3", "property": "electric field gradients and quadrupole couplings", "method": {"name": "r²SCAN+rVV10", "program": "dft", "known_error": "In our tests on 74 crystals, 83 quadrupole couplings of various elements lay typically 10% from the measured ones, and within 25% four times in five, though small ones can be far off."}, "notes": ["The gradients are for atoms at rest. Vzz is the tensor's principal value of largest size. A coupling is the size of eQVzz/h, for the isotope's tabulated quadrupole moment Q (Stone, IAEA, INDC(NDS)-0833, 2021, and for Bi arXiv:2503.19488). The gradients are calculated with harder PAW data than usual, which can change the gradients at elements other than Bi by about a tenth.", "Spin–orbit coupling is left out, which can move the gradients at and beside In and Bi. In our tests it moved some heavy elements' by next to nothing, and Bi's in Bi₂Se₃ by over half."], "caution": "Some of these results are doubtful; see the notes after them.", "values": {"sites": {"Rh": {"Vzz_1e21_V_per_m2": -0.34, "asymmetry": 0.0}, "In": {"Vzz_1e21_V_per_m2": 0.0}, "Bi": {"Vzz_1e21_V_per_m2": -35.9, "asymmetry": 0.61, "Vzz_axis": "along ⟨100⟩", "isotope": "209Bi", "quadrupole_coupling_size_MHz": 366, "highest_NQR_line_MHz": 59.1}}}, "structure": {"cell": {"a": 9.701}, "sites": [["Rh", "8c", 0.25, 0.25, 0.25], ["In", "2a", 0, 0, 0], ["Bi", "24g", 0, 0.1579, 0.3349]], "relaxed_in": "r²SCAN+rVV10", "starting_structure": "a calculated one from the Alexandria database"}, "ground_state": {"method": "r²SCAN+rVV10", "program": "dft", "energy_above_hull_meV_per_atom": 15, "magnetic_order": "none"}, "notes_on_the_results": {"notes": ["By Löwdin's projections, Bi's p orbital along the axis of Vzz holds 1.13 electrons, and the two across it 1.01 each on average. These counts move charge from anions to cations, so they compare only between sites with like neighbours, and to about 0.03 electron. In our tests an imbalance of under 0.2 electron followed the gradient poorly.", "At Rh, a coarser mesh of k-points may change the gradient by up to a quarter, or by 0.04 × 10²¹ V/m² where it is small."]}, "run_times": {"this_property": ["r²SCAN+rVV10 single point with electric field gradients, 2 runs (17 atoms, 800 eV cutoff): 20 s (6×6×6 k-mesh) and 44 s (8×8×8 k-mesh) on 16 vCPUs (AMD EPYC).", "r²SCAN+rVV10 single point (17 atoms, 6×6×6 k-mesh): 13 s on 16 vCPUs (AMD EPYC).", "Together these used 21 vCPU-minutes."]}}